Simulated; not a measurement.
{"fragment": "CHCHC(O)CHCCHC", "formula": "C7H4O", "face": "Ni(111)", "about": "Part of a network of reactions for the thermal atomic layer deposition of Ni on itself. The slab was cut from the crystal at rev-vdW-DF2's lattice (a = 3.497 Å), and is 6.1 Å thick, with its lowest 50% of atoms held. It's a magnet in rev-vdW-DF2, with up to 0.7 μB on an atom, and the learned potentials that proposed its structures take no spin. In rev-vdW-DF2's tests of this slab with Cl, CO and an adatom, a finer k-mesh than the energies' moved an energy of adsorption by up to 0.01 eV (0.8%), a wider cell (where the site was the same) by 0.007 eV (0.4%), and more held layers by 0.01 eV (0.6%), where the percentages are of those energies' mean size. r²SCAN+rVV10 makes the clean slab a stronger magnet than rev-vdW-DF2 does (0.81 μB an atom against 0.65), and can stand apart on it: counted from CH₄ and H₂, it puts a C atom 0.48 eV higher, against at most 0.13 on the pure metals without spin.", "method": "Plane-wave PAW DFT. rev-vdW-DF2 made the structures and vibrations, from starts that learned potentials proposed, and r²SCAN+rVV10, optB88-vdW and RPBE are single points on those structures. optB88-vdW is close kin to rev-vdW-DF2, so their agreement shows little, and RPBE has no dispersion, so it binds large fragments too weakly. A star marks what is adsorbed. Each fragment is alone in its cell on a clean face, where a film that grows is crowded and rough. Energies are electronic, with no zero-point energy unless they say so. The slab is Ni64, with its lowest 32 atoms held, in a cell of 0.85 nm² by 22.5 Å, with a dipole correction. Its k-mesh is 2×2 shifted for structures and 3×3 shifted for energies, which are extrapolated from a Gaussian smearing of 0.2 eV. Each energy had a search for lower electronic states. rev-vdW-DF2's also tested for a magnet, and the other methods have spin only where it found one. Free molecules and solids were relaxed in rev-vdW-DF2 too, in cells and meshes of their own, and each method has one cutoff for them and the slab. Atoms count as bonded within 1.22 times the sum of their covalent radii plus 0.1 Å, and hollows of different stacking aren't told apart. Wavenumbers are with the slab held still, so by the reduced mass the stretch of a bond to one of its atoms is too low, by up to about half where that atom is much the lighter.", "search": "The learned potential PET-MAD relaxed 112 starts, which were made by docking it at random sites. It then tried 96 changes to the lowest. Another learned potential relaxed 144 more starts. DFT relaxed 3 of the proposed structures.", "known_errors": ["Against 9 binding energies of H, O and small molecules on Ru, Rh and Ir, derived from measurements, the mean absolute error was 0.33 eV (29% of the mean size) in rev-vdW-DF2, 0.49 (43%) in r²SCAN+rVV10, 0.33 (29%) in optB88-vdW and 0.29 (25%) in RPBE. In rev-vdW-DF2, all of them were too strong. RPBE's error is mostly that of NH₃ and two alkanes, which it binds too weakly or not at all. In rev-vdW-DF2, 7 differences between them of over 0.2 eV (0.61 on average) were 25% off, and 100% had the right sign. So rev-vdW-DF2 missed our pass mark (0.2 eV and 25%, with differences under 50% off and 85% right in sign). Trends between faces are barely tested. No measured case had a halogen, a precursor or a large ligand, or was on Mo or a compound.", "A random 75 early fragments were searched again, about three times as hard and from another seed. In rev-vdW-DF2 that found a state over 0.1 eV lower (3% of a mean formation energy) in 6 of them, by at most 0.8 eV. The larger ones among them had had about 50 to 65 starts on PET-MAD, where later ones have 112."], "first_starts_that_became_something_else_on_PET-MAD": {"cyclo[C(CHC)CHC(O)CHCH]*": 9, "cyclo[C(O)CHCCHCCHCH]*": 3, "CHCC(O)CHCCHC* + H*": 2, "CH2CHC(O)CCCHC*": 1, "others": 6}, "formation_energy_eV": {"reaction": "7 CH4(g) + H2O(g) → CHCHC(O)CHCCHC* + 13 H2(g)", "rev-vdW-DF2": 8.39, "r²SCAN+rVV10": 9.24, "optB88-vdW": 8.51, "RPBE": 11.43, "range": "3.04 eV, 32% of their mean size (0.85 eV without RPBE)", "signs": "agree"}, "in_rev-vdW-DF2": {"bonded": "C to 3 Ni (×3); C to 1 Ni (×3); O to 1 Ni", "bonds_to_the_slab_Å": {"C1–Ni(s)": [1.82, 1.83, 1.95], "C2–Ni(s)": [2.08], "C4–Ni(s)": [1.92, 2.1, 2.28], "C5–Ni(s)": [2.01], "O8–Ni(s)": [1.98], "C9–Ni(s)": [1.99], "C11–Ni(s)": [1.89, 2.0, 2.06]}, "own_bonds_Å": {"C1–C2": 1.41, "C2–C4": 1.44, "C4–C5": 1.44, "C5–C7": 1.46, "C7–O8": 1.3, "C7–C9": 1.47, "C9–C11": 1.42}, "bader_charge_e": -1.42, "bader_charges_e": {"C1": -0.42, "C2": -0.06, "C4": -0.23, "C5": -0.12, "C7": 0.69, "O8": -1.08, "C9": -0.11, "C11": -0.35}, "work_function_eV": {"clean": 5.33, "with_it": 4.7}, "d_band_centre_of_the_bonded_atoms_when_clean_eV": -1.46, "moment_of_the_cell_μB": {"clean": 41.45, "with_it": 38.28}, "largest_move_of_a_slab_atom_Å": 0.34, "wavenumbers_cm-1": "110 179 247 266 292 336 382 407 417 433 445 483 491 509 541 593 652 662 769 810 821 845 1015 1075 1108 1155 1168 1223 1275 1303 1314 1361 2686 3002 3015 3029", "poses_and_their_eV_above_it_on_the_structures_mesh": [["C to 3 Ni (×3); C to 1 Ni (×3); O to 1 Ni", 0.0], ["C to 3 Ni (×3); C to 1 Ni (×4); O to 1 Ni", 0.1], ["C to 3 Ni (×2); C to 1 Ni (×4); O to 2 Ni; C to 2 Ni", 0.43]], "structure_Å": "C1 0.00 0.00 1.20; C2 -0.90 0.69 2.05; H3 -1.46 0.19 2.85; C4 -1.20 2.03 1.64; C5 -2.41 2.72 2.02; H6 -3.20 2.20 2.58; C7 -2.49 4.17 1.98; O8 -3.63 4.79 2.13; C9 -1.24 4.93 2.00; H10 -1.24 5.84 2.60; C11 -0.03 4.38 1.47; H12 0.92 4.75 1.95; Ni(s) 1.22 0.71 0.04; Ni(s) -0.06 -1.44 0.08; Ni(s) -1.40 0.70 0.03; Ni(s) -0.06 2.86 0.34; Ni(s) -2.61 2.84 0.03; Ni(s) -3.84 5.02 0.18; Ni(s) -1.29 5.09 0.01; Ni(s) 1.19 5.02 0.03"}, "run_times": ["a search for a fragment's poses with the learned potential PET-MAD (76 atoms): 650 s on 16 vCPUs (AMD EPYC).", "relaxations with a learned potential, and not DFT (76 atoms): 23 s on one shared H100.", "rev-vdW-DF2 relaxation of a slab, 4 runs (64 to 76 atoms): 78 to 408 s each on 16 vCPUs (AMD EPYC, Intel Xeon).", "rev-vdW-DF2 single point on a slab, with a search for lower electronic states, 4 runs (64 to 76 atoms): 145 to 407 s each on 16 vCPUs (AMD EPYC, Intel Xeon).", "r²SCAN+rVV10 single point on a slab, with a search for lower electronic states, 2 runs (64 to 76 atoms): 550 to 639 s each on 16 vCPUs (Intel Xeon).", "optB88-vdW single point on a slab, with a search for lower electronic states, 2 runs (64 to 76 atoms): 154 to 158 s each on 16 vCPUs (AMD EPYC).", "RPBE single point on a slab, with a search for lower electronic states, 2 runs (64 to 76 atoms): 316 to 522 s each on 16 vCPUs (Intel Xeon).", "rev-vdW-DF2 force constants of an adsorbate by finite differences in the DFT code, 2 runs (76 atoms): 812 to 1,110 s each on 16 vCPUs (AMD EPYC, Intel Xeon)."]}